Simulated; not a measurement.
{"formula": "K2Na2P2S6", "space_group": "C2/m", "property": "band gap", "method": {"name": "HSE06, without phonons or spin–orbit coupling, but for the values that name the coupling", "program": "dft", "known_error": "In our tests on crystals other than halides to which it gave 4 to 6 eV, HSE06 missed 14 measured band gaps by 0.4 eV on average, nearly always too narrow, and 28 edges of absorption by as much, either way."}, "notes": ["HSE06's band edges were sought on its k-mesh, at points where the ground state's bands lie at or near their edges, and where its own levels pointed to a narrower gap. So a place that symmetry doesn't fix is usually taken from those bands, and is only rough.", "Coordinates of k are in the reciprocal axes of the conventional cell."], "structure": {"cell": {"a": 6.729, "b": 11.407, "c": 8.196, "beta": 107.08}, "sites": [["K", "4g", 0, 0.1866, 0], ["Na", "4h", 0, 0.3355, 0.5], ["P", "4i", 0.0536, 0, 0.6443], ["S", "4i", 0.2097, 0, 0.2817], ["S", "8j", 0.2247, 0.148, 0.7117]], "relaxed_in": "r²SCAN+rVV10", "starting_structure": "a calculated one, made by putting other elements into a structure from the Materials Project or the Crystallography Open Database and relaxing it with the learned potential PET-OMat"}, "values": {"band_gap_eV": 4.11, "gap_type": "indirect", "valence_top_at": "near k = (0.23, 1, −0.12)", "conduction_bottom_at": "zone-boundary point k = (0, 0, 0.5)", "least_direct_gap_eV": 4.36, "least_direct_gap_at": "near k = (0.29, 1, −0.09)", "band_gap_with_spin_orbit_eV": 4.11}, "ground_state": {"method": "r²SCAN+rVV10", "program": "dft", "energy_above_hull_meV_per_atom": 9, "band_gap_eV": 3.39, "magnetic_order": "none"}, "notes_on_the_results": {"notes": ["Spin–orbit coupling doesn't change the gap in r²SCAN on this structure, and so is taken not to change HSE06's."]}, "run_times": {"this_property": ["HSE06 single point with band energies (12 atoms, 3×3×3 k-mesh, bands at 9 k-points): 23 s on 16 vCPUs (Intel Xeon).", "r²SCAN single point, 2 runs (12 atoms): 9 s (32 k-points) and 9 s (135 k-points) on 4 vCPUs.", "r²SCAN single point with band energies (12 atoms, 32 k-points, bands at 85 k-points): 9 s on 16 vCPUs (Intel Xeon).", "r²SCAN single point with band energies (12 atoms, 32 k-points, bands at 39 k-points): 15 s on 4 vCPUs (Intel Xeon).", "r²SCAN+SOC single point with band energies (12 atoms, 32 k-points, with a search for the band edges over many further k-points): 16 s on 16 vCPUs (Intel Xeon).", "Together these used 15 vCPU-minutes.", "Of these, the runs added for a study of the band edges with spin–orbit coupling (methods run: r²SCAN, r²SCAN+SOC) used 8.9 vCPU-minutes.", "A calculation may also rest on runs that weren't added for it."]}}